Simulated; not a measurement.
{"material": "YGa₂ on α-Ga₂O₃(0001)", "family": "contacts to zinc oxide and gallium oxide", "design": {"semiconductor": "alpha-Ga2O3", "face": "(0001)", "contact": "YGa2"}, "name": "YGa₂ on α-Ga₂O₃(0001)", "semiconductor": "alpha-Ga2O3", "semiconductor_face": "(0001)", "contact": "YGa2", "contact_structure": "relaxed from COD 1523117", "contact_space_group": "P6/mmm", "spin": "none, so any magnetic order is left out", "terminating_element": null, "segregated_element": null, "method": "Periodic cells of alternating semiconductor and contact, each with two interfaces and its own orientation of the contact, which takes the strain. The learned potential PET-MAD chose each cell's endings and arrangement. Our DFT code then relaxed all but the semiconductor's middle in r²SCAN (PAW, 480 eV). A barrier joins r²SCAN's Fermi level to the bulk's HSE06 band edges through the electrostatic potential in that middle, with spin–orbit coupling in the valence edge. It and the interface energy are means of the cell's two interfaces. The interface energy is against the bulk semiconductor and the strained contact, whose strain energy is the learned potential's, at the chemical potentials given, which are in the middle of any range that is left free, and against the pure element for any added atoms. That with no reservoir has each cell at the potentials that favour it least, of those that the two crystals allow. A relaxation has settled once its forces are under 0.12 eV/Å and the next step promises under 0.03 eV, or once they are under 0.35 eV/Å and two steps have gained under 0.03 eV.", "check_against_measurements": {"summary": "This method failed its comparison with measurements on such contacts. Against published electron barriers of 28 contacts on ZnO and β-Ga₂O₃, it was 0.57 eV off (root mean square), and 0.28 eV too low on average. The difference between two contacts was 0.75 eV off, which is worse than the 0.25 eV of predicting none, as it makes barriers vary with the metal far more than measured ones do. Compounds and interface energies are unchecked. That comparison came before the search was made to favour stoichiometric faces, and a rerun of most of its cases was still worse than predicting none. The calculated gaps of ZnO and β-Ga₂O₃ are only 2.50 and 4.19 eV, against a measured 3.35 (as quoted in Allen's thesis, University of Canterbury, 2008) and 4.88 (as quoted by Mock et al., Physical Review B 96, 245205, 2017), so hole barriers are probably too low. So these values are this method's, and aren't known to be a real contact's.", "properties": {}}, "notes": ["every interface is clean and at 0 K; the search lets the outer 3 to 4 Å of each crystal mix, which for a reactive metal can take up most or all of the contact, as that may be only 11 Å thick", "the search is short and can miss the lowest arrangement, and the barriers have no image lowering or band bending", "the k-mesh is shifted to leave out the zone's centre, so states at a band's very edge aren't sampled; a negative barrier means that the Fermi level lies in the band, and its size is rough", "VASP supplied the band edges' small steps from the k-mesh to the true extrema, and the spin–orbit shift", "in choosing the cells, any more or less O than a stoichiometric face has was priced at whichever end of the semiconductor's range of chemical potentials favours it least"], "caution": "Some of these results are doubtful; see the notes after them.", "electron_barrier_eV": -0.42, "hole_barrier_eV": 5.05, "hse06_band_gap_eV": 4.62, "interface_energy_J_per_m2": -1.75, "interface_energy_with_no_reservoir_J_per_m2": -0.23, "values_are": "means over the cells", "cells_without_a_result": 0, "barrier_standard_error_eV": 0.27, "barrier_standard_error_is": "from the 0.27 eV by which such a contact's cells usually scatter", "chemical_potentials_against_the_elements_eV": {"Ga": -0.59, "O": -3.06, "Y": -1.18}, "cells": [{"contact_face": "(0001)", "contact_strains_percent": [3.4, 3.4], "area_angstrom2": 64.5, "formula": "Ga78O91Y19", "electron_barrier_eV": -0.42, "hole_barrier_eV": 5.05, "interface_energy_J_per_m2": -1.75, "rough_electron_barriers_at_the_semiconductors_upper_and_lower_faces_from_the_field_in_its_middle_eV": [-0.36, -0.49], "depth_of_the_deepest_atom_whose_bonding_differs_from_the_bulks_angstrom": 5.1, "k_mesh": [4, 4, 1], "largest_force_eV_per_angstrom": 0.039, "relaxation_settled": true, "thickest_mixed_layer_angstrom": 2.3, "contact_atoms": 43, "contact_atoms_over_3.6_angstrom_from_the_semiconductors": 23, "structure_from_the_learned_potential": {"lattice_angstrom": [[0.0, 8.633, 0.0], [-7.476, -4.317, 0.0], [-0.35, -1.958, 36.897]], "species": ["Ga", "Ga", "Ga", "Ga", "Ga", "Ga", "Ga", "Ga", "Y", "Y", "Y", "Y", "O", "O", "O", "O", "Ga", "O", "O", "O", "Y", "O", "Ga", "O", "Y", "Ga", "Ga", "Ga", "O", "Ga", "O", "O", "O", "O", "O", "O", "O", "O", "Ga", "Ga", "Ga", "Ga", "Ga", "Ga", "O", "O", "O", "O", "O", "O", "O", "O", "O", "Ga", "Ga", "Ga", "Ga", "Ga", "Ga", "O", "O", "O", "O", "O", "O", "O", "O", "O", "Ga", "Ga", "Ga", "Ga", "Ga", "Ga", "O", "O", "O", "O", "O", "O", "O", "O", "O", "Ga", "Ga", "Ga", "Ga", "Ga", "Ga", "O", "O", "O", "O", "O", "O", "O", "O", "O", "Ga", "Ga", "Ga", "Ga", "Ga", "Ga", "O", "O", "O", "O", "O", "O", "O", "O", "O", "Ga", "Ga", "Ga", "Ga", "Ga", "Ga", "O", "O", "O", "O", "O", "O", "O", "O", "O", "Ga", "Ga", "Ga", "Ga", "Ga", "Ga", "O", "O", "O", "O", "O", "O", "O", "O", "O", "Ga", "Ga", "Ga", "Ga", "Ga", "Ga", "Y", "O", "O", "O", "O", "O", "O", "O", "O", "Y", "Y", "Y", "O", "Y", "O", "Ga", "Ga", "Ga", "Ga", "Ga", "Ga", "Ga", "Ga", "Y", "Y", "Y", "Y", "Ga", "Ga", "Ga", "Ga", "Ga", "Ga", "Ga", "Ga", "Y", "Y", "Y", "Y"], "cartesian_positions_angstrom": [[-3.998, -1.142, -14.076], [-3.918, 3.022, -14.079], [-0.242, 0.917, -14.156], [-0.274, 5.284, -13.81], [-5.19, 5.22, -14.159], [-1.572, 7.577, -13.372], [-1.408, 2.975, -13.334], [-5.271, 1.014, -13.223], [-2.8, 5.227, -12.012], [-6.164, -1.522, -11.673], [-7.3, 2.746, -11.012], [-3.159, 1.723, -11.011], [-4.239, -2.2, -10.818], [-6.536, 4.943, -10.657], [-3.86, 3.645, -10.647], [-1.587, 5.733, -10.262], [-4.851, 4.907, -9.777], [-6.868, -1.167, -9.644], [-4.066, 0.412, -9.482], [-0.902, 8.204, -9.302], [-2.98, -1.447, -9.129], [-1.825, 2.112, -9.092], [-0.044, 1.379, -9.126], [-6.688, 1.727, -9.032], [-0.97, 4.306, -8.676], [-5.394, 0.637, -8.252], [-0.263, 7.169, -7.879], [-4.984, 5.627, -7.441], [-1.716, 6.098, -7.375], [-2.45, 1.611, -7.352], [-6.854, -2.732, -7.242], [-4.147, -1.333, -6.998], [-4.264, 1.494, -6.904], [-6.496, 0.041, -6.861], [-1.622, 0.058, -6.757], [-1.65, 3.19, -6.719], [-6.6, 3.345, -6.627], [-3.989, 4.349, -6.581], [0.067, 2.924, -5.918], [-2.551, -1.414, -5.896], [-4.983, 2.948, -5.81], [-5.023, 0.035, -5.42], [-7.525, -4.322, -5.277], [-2.519, 4.279, -5.303], [-3.305, -0.09, -4.576], [-0.748, 1.589, -4.568], [-3.455, 2.845, -4.498], [-5.774, 4.228, -4.437], [-3.222, 5.905, -4.552], [-5.927, -1.465, -4.624], [-0.745, 4.227, -4.544], [-5.749, 1.579, -4.546], [-1.013, 7.177, -4.548], [-2.492, 1.439, -3.657], [-4.984, -2.878, -3.657], [0.0, 5.755, -3.657], [0.0, 2.878, -3.064], [-2.492, -1.439, -3.064], [-4.984, 2.878, -3.064], [-6.72, 0.128, -2.24], [-1.736, 2.75, -2.24], [-6.498, -2.878, -2.24], [-1.736, 0.128, -2.24], [-4.228, -1.567, -2.24], [-1.513, 5.755, -2.24], [-4.228, 4.445, -2.24], [-6.72, 2.75, -2.24], [-4.005, 1.439, -2.24], [-4.984, 0.0, -1.417], [-7.476, -4.316, -1.417], [-2.492, 4.316, -1.417], [-2.492, 1.439, -0.823], [-4.984, 5.755, -0.823], [-7.476, 1.439, -0.823], [-0.757, 1.311, 0.0], [-5.741, -1.311, 0.0], [-0.979, 4.316, 0.0], [-3.249, 5.627, 0.0], [-0.757, 7.322, 0.0], [-3.471, 0.0, 0.0], [-5.741, 1.311, 0.0], [-3.249, 3.006, 0.0], [-5.963, 4.316, 0.0], [0.0, 2.878, 0.823], [-2.492, -1.439, 0.823], [-4.984, 2.878, 0.823], [-4.984, 0.0, 1.417], [-7.476, -4.316, 1.417], [-2.492, 4.316, 1.417], [-4.228, 1.567, 2.24], [-6.72, -0.128, 2.24], [-4.005, -1.439, 2.24], [-6.72, -2.75, 2.24], [-1.736, -0.128, 2.24], [-6.498, 2.878, 2.24], [-1.736, 5.884, 2.24], [-4.228, 4.188, 2.24], [-1.513, 2.878, 2.24], [-2.492, 1.439, 3.064], [-4.984, -2.878, 3.064], [0.0, 5.755, 3.064], [0.0, 2.878, 3.657], [-2.492, -1.439, 3.657], [-4.984, 2.878, 3.657], [-5.744, -1.571, 4.521], [-3.237, 0.127, 4.525], [-5.958, 1.451, 4.516], [-0.766, 7.069, 4.532], [-5.742, 4.441, 4.534], [-0.975, 1.442, 4.537], [-3.259, 2.744, 4.519], [-0.743, 4.44, 4.506], [-3.47, 5.767, 4.518], [-4.982, 0.004, 5.246], [-7.478, -4.319, 5.309], [-2.488, 4.314, 5.282], [-2.493, 1.443, 5.908], [-5.004, -2.868, 5.893], [0.024, 5.753, 5.882], [-1.696, 5.579, 6.739], [-4.015, 4.358, 6.758], [-4.186, -1.303, 6.755], [-6.493, -0.007, 6.754], [-1.762, 2.997, 6.774], [-6.738, 2.998, 6.797], [-4.232, 1.334, 6.789], [-6.731, -2.968, 6.805], [-1.548, 0.002, 6.83], [-2.459, 7.099, 7.469], [-4.99, 2.935, 7.55], [-0.031, 2.913, 7.582], [-4.948, -0.003, 8.028], [-2.536, 4.311, 8.14], [-0.029, 0.08, 8.17], [-0.802, 4.194, 8.988], [-0.984, 7.181, 9.0], [-5.807, 4.211, 9.015], [-3.562, 2.946, 9.017], [-3.196, 5.9, 9.032], [-0.838, 1.573, 9.088], [-5.786, -1.343, 9.094], [-5.738, 1.435, 9.129], [-3.353, 0.02, 9.325], [-0.012, 5.752, 9.812], [-4.914, 5.682, 10.004], [-2.641, 1.633, 10.03], [-2.343, -1.281, 10.314], [-5.158, 2.891, 10.392], [-0.278, 2.889, 10.456], [-5.14, -0.244, 11.044], [-6.863, 2.66, 11.245], [-6.384, -2.375, 11.28], [-7.258, 0.221, 11.316], [-1.829, 2.641, 11.375], [-4.597, 4.369, 11.374], [-3.739, -1.814, 11.423], [-4.14, 1.632, 11.451], [-1.578, -0.341, 11.745], [-6.963, 4.547, 12.458], [-3.296, 3.394, 12.863], [-7.121, 1.361, 13.247], [-1.913, 5.338, 13.339], [-2.779, -1.257, 13.364], [-5.572, 3.061, 13.51], [-5.55, -0.939, 14.725], [-1.859, 1.21, 15.074], [-5.559, 3.304, 15.434], [-1.872, 5.374, 15.444], [-0.63, 7.673, 15.487], [-0.483, 3.241, 15.61], [-4.406, 5.558, 15.753], [-4.314, 1.08, 15.748], [-6.91, -3.252, 17.283], [-2.974, -0.992, 17.304], [-6.856, 1.195, 17.242], [-3.034, 3.269, 17.22], [-5.563, -1.008, 19.316], [-1.828, 1.139, 19.319], [-5.546, 3.314, 19.488], [-1.834, 5.455, 19.234], [-4.339, 5.473, 18.959], [-0.573, 7.608, 19.333], [-4.326, 1.147, 19.034], [-0.564, 3.303, 19.05], [-6.862, -2.988, 21.259], [-3.129, -1.044, 21.171], [-6.855, 0.97, 21.249], [-2.929, 3.31, 21.183]]}, "structure_relaxed_in_r2scan": {"lattice_angstrom": [[0.0, 8.633, 0.0], [-7.476, -4.317, 0.0], [-0.266, -2.044, 36.879]], "species": ["Ga", "Ga", "Ga", "Ga", "Ga", "Ga", "Ga", "Ga", "Y", "Y", "Y", "Y", "O", "O", "O", "O", "Ga", "O", "O", "O", "Y", "O", "Ga", "O", "Y", "Ga", "Ga", "Ga", "O", "Ga", "O", "O", "O", "O", "O", "O", "O", "O", "Ga", "Ga", "Ga", "Ga", "Ga", "Ga", "O", "O", "O", "O", "O", "O", "O", "O", "O", "Ga", "Ga", "Ga", "Ga", "Ga", "Ga", "O", "O", "O", "O", "O", "O", "O", "O", "O", "Ga", "Ga", "Ga", "Ga", "Ga", "Ga", "O", "O", "O", "O", "O", "O", "O", "O", "O", "Ga", "Ga", "Ga", "Ga", "Ga", "Ga", "O", "O", "O", "O", "O", "O", "O", "O", "O", "Ga", "Ga", "Ga", "Ga", "Ga", "Ga", "O", "O", "O", "O", "O", "O", "O", "O", "O", "Ga", "Ga", "Ga", "Ga", "Ga", "Ga", "O", "O", "O", "O", "O", "O", "O", "O", "O", "Ga", "Ga", "Ga", "Ga", "Ga", "Ga", "O", "O", "O", "O", "O", "O", "O", "O", "O", "Ga", "Ga", "Ga", "Ga", "Ga", "Ga", "Y", "O", "O", "O", "O", "O", "O", "O", "O", "Y", "Y", "Y", "O", "Y", "O", "Ga", "Ga", "Ga", "Ga", "Ga", "Ga", "Ga", "Ga", "Y", "Y", "Y", "Y", "Ga", "Ga", "Ga", "Ga", "Ga", "Ga", "Ga", "Ga", "Y", "Y", "Y", "Y"], "cartesian_positions_angstrom": [[-4.106, -1.081, -14.006], [-4.04, 3.127, -13.874], [-0.292, 1.014, -13.968], [-0.365, 5.368, -13.843], [-5.293, 5.29, -13.804], [-1.646, 7.661, -13.359], [-1.474, 3.103, -13.244], [-5.391, 1.079, -13.142], [-2.848, 5.368, -11.947], [-6.189, -1.505, -11.595], [-7.293, 2.842, -11.034], [-3.297, 1.76, -10.995], [-4.247, -2.113, -10.632], [-6.492, 4.998, -10.463], [-3.46, 3.796, -10.179], [-1.573, 5.878, -10.244], [-4.794, 4.989, -9.643], [-6.905, -1.107, -9.4], [-4.11, 0.41, -9.39], [-0.739, 8.124, -9.109], [-2.839, -1.299, -9.062], [-1.841, 1.897, -9.024], [-0.044, 1.281, -8.938], [-6.602, 1.678, -9.15], [-1.458, 4.152, -8.907], [-5.709, 0.204, -8.524], [-0.124, 6.847, -7.88], [-4.949, 5.632, -7.348], [-1.716, 5.999, -7.371], [-2.51, 1.559, -7.267], [-6.832, -2.799, -7.068], [-4.105, -1.362, -6.922], [-4.246, 1.44, -6.746], [-6.438, 0.033, -6.809], [-1.645, 0.046, -6.662], [-1.654, 3.159, -6.726], [-6.618, 3.255, -6.607], [-3.98, 4.298, -6.551], [0.071, 2.982, -5.913], [-2.504, -1.452, -5.859], [-4.998, 2.897, -5.804], [-4.969, 0.055, -5.481], [-7.532, -4.282, -5.361], [-2.518, 4.25, -5.309], [-3.293, -0.126, -4.498], [-0.747, 1.601, -4.525], [-3.454, 2.864, -4.433], [-5.783, 4.238, -4.442], [-3.207, 5.876, -4.525], [-5.919, -1.439, -4.585], [-0.756, 4.232, -4.528], [-5.738, 1.565, -4.483], [-0.99, 7.184, -4.524], [-2.492, 1.439, -3.657], [-4.984, -2.878, -3.657], [0.0, 5.755, -3.657], [0.0, 2.878, -3.064], [-2.492, -1.439, -3.064], [-4.984, 2.878, -3.064], [-6.72, 0.128, -2.24], [-1.736, 2.75, -2.24], [-6.498, -2.878, -2.24], [-1.736, 0.128, -2.24], [-4.228, -1.567, -2.24], [-1.513, 5.755, -2.24], [-4.228, 4.445, -2.24], [-6.72, 2.75, -2.24], [-4.005, 1.439, -2.24], [-4.984, 0.0, -1.417], [-7.476, -4.316, -1.417], [-2.492, 4.316, -1.417], [-2.492, 1.439, -0.823], [-4.984, 5.755, -0.823], [-7.476, 1.439, -0.823], [-0.757, 1.311, 0.0], [-5.741, -1.311, 0.0], [-0.979, 4.316, 0.0], [-3.249, 5.627, 0.0], [-0.757, 7.322, 0.0], [-3.471, 0.0, 0.0], [-5.741, 1.311, 0.0], [-3.249, 3.006, 0.0], [-5.963, 4.316, 0.0], [0.0, 2.878, 0.823], [-2.492, -1.439, 0.823], [-4.984, 2.878, 0.823], [-4.984, 0.0, 1.417], [-7.476, -4.316, 1.417], [-2.492, 4.316, 1.417], [-4.228, 1.567, 2.24], [-6.72, -0.128, 2.24], [-4.005, -1.439, 2.24], [-6.72, -2.75, 2.24], [-1.736, -0.128, 2.24], [-6.498, 2.878, 2.24], [-1.736, 5.884, 2.24], [-4.228, 4.188, 2.24], [-1.513, 2.878, 2.24], [-2.492, 1.439, 3.064], [-4.984, -2.878, 3.064], [0.0, 5.755, 3.064], [0.0, 2.878, 3.657], [-2.492, -1.439, 3.657], [-4.984, 2.878, 3.657], [-5.739, -1.57, 4.496], [-3.24, 0.132, 4.495], [-5.961, 1.443, 4.488], [-0.758, 7.071, 4.499], [-5.747, 4.446, 4.503], [-0.976, 1.436, 4.508], [-3.252, 2.746, 4.491], [-0.748, 4.444, 4.479], [-3.473, 5.76, 4.489], [-4.979, 0.004, 5.264], [-7.477, -4.32, 5.324], [-2.488, 4.314, 5.296], [-2.489, 1.448, 5.919], [-5.003, -2.87, 5.908], [0.025, 5.753, 5.892], [-1.709, 5.593, 6.696], [-4.016, 4.339, 6.723], [-4.187, -1.295, 6.726], [-6.49, -0.012, 6.73], [-1.747, 3.009, 6.739], [-6.731, 3.007, 6.756], [-4.237, 1.33, 6.747], [-6.734, -2.964, 6.778], [-1.541, 0.0, 6.792], [-2.463, 7.103, 7.482], [-4.996, 2.926, 7.574], [-0.023, 2.915, 7.608], [-4.939, 0.01, 8.039], [-2.539, 4.308, 8.152], [-0.029, 0.09, 8.183], [-0.801, 4.212, 8.957], [-0.997, 7.184, 8.953], [-5.797, 4.226, 8.984], [-3.55, 2.93, 8.972], [-3.212, 5.903, 8.974], [-0.828, 1.601, 9.047], [-5.791, -1.321, 9.084], [-5.751, 1.487, 9.044], [-3.34, 0.025, 9.248], [-0.001, 5.762, 9.799], [-4.904, 5.693, 10.032], [-2.659, 1.624, 10.055], [-2.338, -1.249, 10.288], [-5.186, 2.912, 10.404], [-0.287, 2.895, 10.47], [-5.14, -0.248, 11.103], [-6.906, 2.689, 11.189], [-6.407, -2.408, 11.251], [-7.247, 0.226, 11.277], [-1.86, 2.695, 11.335], [-4.562, 4.366, 11.34], [-3.735, -1.825, 11.358], [-4.153, 1.635, 11.372], [-1.644, -0.216, 11.657], [-7.004, 4.543, 12.512], [-3.289, 3.403, 12.895], [-7.14, 1.34, 13.286], [-1.947, 5.298, 13.288], [-2.754, -1.27, 13.354], [-5.578, 3.042, 13.448], [-5.57, -0.987, 14.681], [-1.872, 1.224, 15.055], [-5.556, 3.293, 15.389], [-1.882, 5.395, 15.46], [-0.635, 7.671, 15.387], [-0.498, 3.249, 15.587], [-4.417, 5.562, 15.694], [-4.299, 1.054, 15.594], [-6.895, -3.237, 17.243], [-3.039, -0.988, 17.278], [-6.823, 1.146, 17.224], [-3.095, 3.248, 17.219], [-5.572, -1.022, 19.331], [-1.833, 1.123, 19.261], [-5.592, 3.283, 19.163], [-1.844, 5.462, 19.233], [-4.344, 5.458, 19.189], [-0.593, 7.594, 19.405], [-4.342, 1.115, 19.189], [-0.586, 3.3, 19.104], [-6.864, -3.096, 21.243], [-3.115, -0.998, 21.256], [-6.818, 1.047, 21.257], [-3.048, 3.272, 21.181]]}}], "notes_on_the_results": {"notes": ["in cell 1 one or more of the contact's atoms have at least four O neighbours, as in their oxide, which the mixed layer's thickness can miss; the barrier is that of this reacted interface", "at electron barriers under 0.27 eV the Fermi level is inside r²SCAN's own conduction band, whose electrons may hold the barrier up", "in its cell the two crystals have mixed, so the interface isn't abrupt: the barrier there is that of the mixed layer found, and not of the contact's own crystal and face, and the interface energy includes the heat of that reaction, as far as this thin cell and short search let it go", "the search could add or remove atoms at the chemical potentials given, as if from a reservoir, and the interface energy includes what that gained; had the two crystals been their only source, with pure elements left over, the same cells would give −0.23 J/m², or less if those elements reacted in turn"]}, "run_times": ["structure search with the learned potential PET-MAD, 2 runs (185 to 188 atoms): 837 to 1,090 s each on 16 vCPUs (AMD EPYC).", "r²SCAN relaxation in our DFT code (188 atoms): 399 s on 16 vCPUs (AMD EPYC).", "r²SCAN single point in our DFT code (188 atoms): 1,197 s on 16 vCPUs (AMD EPYC)."]}